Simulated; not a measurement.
{"formula": "KPuN2", "space_group": "R-3m", "property": "plasma frequency and Fermi velocity", "method": {"name": "r²SCAN", "program": "The DFT code and BoltzTraP2 26.3.1", "known_error": "In our tests on 28 metals, its plasma frequencies missed the measured ones by 13% in the median and were mostly too high, most of all in the magnets Fe and FeSn, at 1.7 and 2.6 times the measured."}, "notes": ["BoltzTraP2 interpolated the bands from 2317 irreducible k-points. The sums over the Fermi surface are at 300 K, without spin–orbit coupling. The plasma frequency is Drude's, unscreened. All electrons are taken to have one mean free path λ, which isn't calculated. Correlations that make electrons heavier are left out.", "In reality an actinide's 5f bands are much changed by spin–orbit coupling and by correlation, which are left out, so these figures are only a rough guide wherever those bands reach the Fermi level.", "These are the figures of the magnetic order that is given, and can change much with that order.", "The remaining notes are on the crystal's structure and ground state.", "A partly filled 5f shell has several states in r²SCAN, and a calculation can end in one that is up to 0.1 eV per atom above the lowest, with another gap and another ranking of the magnetic orders. In our tests, r²SCAN's volumes for metals with moments on plutonium ran from 6% too small to 10% too large.", "The ground state's moments on plutonium are the spins alone, without the orbital moments that spin–orbit coupling brings. The real moments on plutonium, and their order, may be quite different, and in many such metals they vanish.", "DFT can miss strong correlation in the 5f bands of plutonium, so the real states at the Fermi level may be quite different.", "The ground state's two gaps alone don't show whether spin–orbit coupling has inverted the bands.", "r²SCAN can give a metal moments that are too large, or that the real one lacks, and can choose the wrong order."], "caution": "Some of these results are doubtful; see the notes after them.", "structure": {"cell": {"a": 3.498, "c": 19.112}, "sites": [["K", "3a", 0, 0, 0], ["Pu", "3b", 0, 0, 0.5], ["N", "6c", 0, 0, 0.2211]], "relaxed_in": "r²SCAN", "starting_structure": "a calculated one, made by putting other elements into a structure from the Materials Project or the Crystallography Open Database and relaxing it with the learned potential PET-OMat"}, "values": {"plasma_frequency_eV": 2.2, "rms_fermi_velocity_1e5_m_per_s": 3.03, "resistivity_times_mean_free_path_1e-16_ohm_m2": 37.1, "lowest_plasma_frequency_eV": 0.08, "highest_plasma_frequency_eV": 2.69, "resistivity_times_mean_free_path_along_best_axis_1e-16_ohm_m2": 24.7, "resistivity_times_mean_free_path_along_worst_axis_1e-16_ohm_m2": null, "spin_polarisation_of_current_percent": 100}, "ground_state": {"method": "r²SCAN", "program": "dft", "energy_above_hull_meV_per_atom": 0, "magnetic_order": "ferromagnetic", "kind_of_order_is_decided_in_this_method": false}, "notes_on_the_results": {"notes": ["The plasma frequency is 2.69 eV in the ab plane and 0.08 along c, with a root mean square of 2.20.", "The resistivity times λ is 24.7 × 10⁻¹⁶ Ω m² in the ab plane and 13000 along c, with a harmonic mean of 37.1. A product of over 999 isn't given as a value, since it is only rough, and the k-mesh's noise can make it far too low.", "The mean plasma frequency is 2.20 eV for the majority spin and 0.00 eV for the minority spin, which add in squares. In these sums the two spins have 0.34 and 0.00 states per eV and atom. With one relaxation time, the current's spin polarisation is 100%, in favour of the majority spin.", "A plasma frequency under 0.2 eV may be mostly the k-mesh's noise.", "The remaining notes are on the crystal's structure and ground state.", "The magnetic order is undecided, since the lowest states are too close to rank with confidence."]}, "run_times": {"this_property": ["r²SCAN single point with band energies, 8 runs (4 atoms, 3,200 k-points, spin-polarised): from 32 s (bands at 320 k-points) to 81 s (bands at 1,159 k-points) on 16 vCPUs (Intel Xeon), summing to 6.8 min.", "BoltzTraP2, band interpolation and Boltzmann transport, 4 runs (4 atoms, 3 bands): from 4 s (132 irreducible k-points) to 30 s (2,317 irreducible k-points) on 4 vCPUs (Intel Xeon), summing to 47 s.", "Together these used 1.9 vCPU-hours."]}}